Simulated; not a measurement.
{"formula": "Hf9Mo4Fe", "space_group": "P6_3/mmc", "property": "electric field gradients and quadrupole couplings", "method": {"name": "r²SCAN", "program": "dft", "known_error": "In our tests on 74 crystals, none a known magnet or with a U, 83 quadrupole couplings lay typically 10% from the measured ones, but small ones can be far off, and in four salts with nearly degenerate d orbitals Fe's Mössbauer splittings were mostly 1.6 to 3 times too large."}, "notes": ["The gradients are for atoms at rest. Vzz is the tensor's principal value of largest size. A coupling is the size of eQVzz/h, for the isotope's tabulated quadrupole moment Q (Stone, IAEA, INDC(NDS)-0833, 2021). A site's number counts its element's sites in the structure's order.", "Spin–orbit coupling is left out, which can move the gradients at and beside Hf. In our tests it moved some heavy elements' by next to nothing, and Bi's in Bi₂Se₃ by over half.", "The gradients are those of the magnetic state, whose order, uneven filling of the orbitals or slight distortion can give a site a gradient or an asymmetry that the structure's symmetry forbids. Where it makes a site's atoms differ, the largest is given. An NQR line leaves out the hyperfine field of that order, which would split it.", "The remaining notes are on the crystal's structure and ground state.", "r²SCAN puts the magnetic metals Cr, Fe and Co too low in energy beside many of their compounds, so one that has been made can seem unstable, most of all where that element is among its competing phases."], "caution": "Some of these results are doubtful; see the notes after them.", "structure": {"cell": {"a": 8.664, "c": 8.392}, "sites": [["Hf", "6h", 0.5408, 0.0816, 0.25], ["Hf", "12k", 0.202, 0.404, 0.0588], ["Mo", "2a", 0, 0, 0], ["Mo", "6h", 0.8888, 0.7776, 0.25], ["Fe", "2c", "1/3", "2/3", 0.25]], "relaxed_in": "r²SCAN", "starting_structure": "a calculated one from the Materials Project"}, "values": {"sites": {"Hf1": {"Vzz_1e21_V_per_m2": -21.7, "asymmetry": 0.56, "Vzz_axis": "at right angles to c (towards a neighbouring Mo)", "isotope": "177Hf", "quadrupole_coupling_size_MHz": 1767, "highest_NQR_line_MHz": 366}, "Hf2": {"Vzz_1e21_V_per_m2": -10.9, "asymmetry": 0.55, "Vzz_axis": "at 13° to its shortest bond (to Fe)", "isotope": "177Hf", "quadrupole_coupling_size_MHz": 890, "highest_NQR_line_MHz": 185}, "Mo1": {"Vzz_1e21_V_per_m2": 9.09, "asymmetry": 0.0, "isotope": "95Mo", "quadrupole_coupling_size_MHz": 4.84, "highest_NQR_line_MHz": 1.45}, "Mo2": {"Vzz_1e21_V_per_m2": -4.02, "asymmetry": 0.63, "isotope": "95Mo", "quadrupole_coupling_size_MHz": 2.14, "highest_NQR_line_MHz": 0.602}, "Fe": {"Vzz_1e21_V_per_m2": 6.13, "asymmetry": 0.0}}}, "ground_state": {"method": "r²SCAN", "program": "dft", "energy_above_hull_meV_per_atom": 13, "magnetic_order": "ferromagnetic", "kind_of_order_is_decided_in_this_method": false}, "notes_on_the_results": {"notes": ["At Mo1, Mo2 and Fe, a coarser mesh of k-points may change the gradient by up to a quarter, or by 0.04 × 10²¹ V/m² where it is small.", "The remaining notes are on the crystal's structure and ground state.", "The magnetic order is undecided, since the lowest states are too close to rank with confidence. DFT often gives a metal weak moments that the real one lacks, so this one's may not be real."]}, "run_times": {"this_property": ["r²SCAN single point with electric field gradients (28 atoms, 6×6×6 k-mesh, spin-polarised): 4.7 min on 32 vCPUs (Intel Xeon).", "r²SCAN single point with electric field gradients (28 atoms, 5×5×5 k-mesh, spin-polarised): 2.1 min on 16 vCPUs (AMD EPYC).", "Together these used 3.1 vCPU-hours."]}}